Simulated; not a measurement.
{"series": "Scattering at the faces of Ir (fcc), with a thin quenched layer of SiO2", "what_changes": "the face", "about": "These values are gathered from the members' own records, and the series may have further members that aren't given here. A pair of members is compared in the methods that have both. The methods disagree on it if two put it in opposite orders, each by more than any stated margin, and it's otherwise too close to tell if one is within that margin. Signs are counted likewise. A percentage is null where the mean size is within the margin. Agreement between methods doesn't show that they're right.", "quantities": [{"quantity": "drift_lost", "methods_and_checks": ["Plane-wave PAW DFT in the DFT code gave the probabilities with which the face reflects each Bloch state at the Fermi level of a half-infinite crystal into each other one. Boltzmann's equation then gave what that costs a current along the face, with the crystal's own band velocities and one mean free path for all states. Nothing is fitted. Structures were relaxed in r²SCAN (with rVV10 under a sheet), in cells about 1 nm wide, but for steps and ordered layers. A learned potential first relaxed any defects and roughness, and annealed or melted any cover that was laid at random, which may have ordered. All methods share those structures. Faces and their endings were chosen by their geometry, and not by their energies. drift_lost is 0 for a face that keeps every electron's velocity along it, and 1 for a diffuse one, and it passes 1 where electrons are turned back. One minus it is the specularity that gives a thick film the same resistivity under Fuchs' boundary condition on this crystal's own Fermi surface. That isn't the one that the free-electron formula would fit, nor the share that keeps its wavevector. The added resistivity times the thickness is for one such face on a film that is much thicker than the mean free path, and doesn't depend on that path. Both are means over the current's directions in the face, unless one is named. A point defect's cross-section is the rise in drift_lost over the flat bare face's, times the area for each defect. The atoms are frozen. Left out are roughness on scales beyond the cell, any conduction by surface states or by a covering layer itself, collisions while an electron lingers at the face, and a thin film's own quantised bands. This method missed its lab check. The main method differed from 14 measured rises in resistivity of thin single-crystal films, of 6 elemental metals, by a factor of 1.8 on average (all too low), with a guessed roughness or cover and the other face diffuse. In the one magnet it was over fourfold too low. It differed from 12 measured effects of covering or roughening a face by a factor of 2.0 on average, and on differences between one metal's covers did hardly better than predicting none. Nearly all of those measurements are from one laboratory. No compound has a firm check. Earlier calculations of scattering at faces missed too. For adsorbates in eight small cells, a cutoff of 570 eV, a thicker slab and a denser self-consistent mesh each moved drift_lost by at most 1.5%, four times the summed k-points by at most 3% (but one bare face's by 7%), and a deeper and finer relaxation by at most 6%. Cells 1.5 times as wide moved it by at most 3% for four rough faces and by +13% for an oxidised one, and raised four lone adsorbates' cross-sections by 0 to 23%. A smearing of 0.2 eV can itself change a face's reflections. Quantum wave packets, in tight-binding models fitted to DFT, were run on wide unrelaxed films 4 to 10 nm thick, with a lifetime of 15 fs. Their rise over the bulk's resistivity was the following multiple of this model's for the same finite film: 1.07 to 1.4 for rough Cu(111) and Cu(100), 1.4 to 1.6 for rough Rh(111), 1.6 to 2.4 for rough Mo(100), 0.8 to 0.9 for flat Cu(111), 1.2 to 1.3 for flat Rh(111), and 1.6 to 1.9 for flat Mo(100). On flat Cu(100) they gave a rise of 2 to 4%, where this model gives under 0.5%."], "members": [{"member": "Ir(111)", "r²SCAN": 0.837, "PBEsol": 0.834, "LAK": 0.845, "PBEsol+SOC": 0.815}, {"member": "Ir(100)", "r²SCAN": 0.73, "PBEsol": 0.721, "LAK": 0.735, "PBEsol+SOC": 0.722}, {"member": "Ir(110)", "r²SCAN": 0.783, "PBEsol": 0.786, "LAK": 0.803, "PBEsol+SOC": 0.752}], "agreement": {"margin": 0.02, "all methods": {"on_each_member's_sign": {"agree": 3, "disagree": 0}, "on_each_pair's_order": {"agree": 3, "disagree": 0}}, "PBEsol against r²SCAN": {"on_each_member's_sign": {"agree": 3, "disagree": 0}, "on_each_pair's_order": {"agree": 3, "disagree": 0}, "mean_difference": -0.003, "mean_absolute_difference_as_percent_of_the_mean_size": 0.6, "mean_absolute_difference_in_changes_between_members_as_percent_of_their_mean_size": 11.2}, "LAK against r²SCAN": {"on_each_member's_sign": {"agree": 3, "disagree": 0}, "on_each_pair's_order": {"agree": 3, "disagree": 0}, "mean_difference": 0.011, "mean_absolute_difference_as_percent_of_the_mean_size": 1.4, "mean_absolute_difference_in_changes_between_members_as_percent_of_their_mean_size": 14.0}, "PBEsol+SOC against r²SCAN": {"on_each_member's_sign": {"agree": 3, "disagree": 0}, "on_each_pair's_order": {"agree": 3, "disagree": 0}, "mean_difference": -0.0203, "mean_absolute_difference_as_percent_of_the_mean_size": 2.6, "mean_absolute_difference_in_changes_between_members_as_percent_of_their_mean_size": 21.5}}}, {"quantity": "one face's added resistivity times the film's thickness, in µΩ cm nm", "methods_and_checks": ["Plane-wave PAW DFT in the DFT code gave the probabilities with which the face reflects each Bloch state at the Fermi level of a half-infinite crystal into each other one. Boltzmann's equation then gave what that costs a current along the face, with the crystal's own band velocities and one mean free path for all states. Nothing is fitted. Structures were relaxed in r²SCAN (with rVV10 under a sheet), in cells about 1 nm wide, but for steps and ordered layers. A learned potential first relaxed any defects and roughness, and annealed or melted any cover that was laid at random, which may have ordered. All methods share those structures. Faces and their endings were chosen by their geometry, and not by their energies. drift_lost is 0 for a face that keeps every electron's velocity along it, and 1 for a diffuse one, and it passes 1 where electrons are turned back. One minus it is the specularity that gives a thick film the same resistivity under Fuchs' boundary condition on this crystal's own Fermi surface. That isn't the one that the free-electron formula would fit, nor the share that keeps its wavevector. The added resistivity times the thickness is for one such face on a film that is much thicker than the mean free path, and doesn't depend on that path. Both are means over the current's directions in the face, unless one is named. A point defect's cross-section is the rise in drift_lost over the flat bare face's, times the area for each defect. The atoms are frozen. Left out are roughness on scales beyond the cell, any conduction by surface states or by a covering layer itself, collisions while an electron lingers at the face, and a thin film's own quantised bands. This method missed its lab check. The main method differed from 14 measured rises in resistivity of thin single-crystal films, of 6 elemental metals, by a factor of 1.8 on average (all too low), with a guessed roughness or cover and the other face diffuse. In the one magnet it was over fourfold too low. It differed from 12 measured effects of covering or roughening a face by a factor of 2.0 on average, and on differences between one metal's covers did hardly better than predicting none. Nearly all of those measurements are from one laboratory. No compound has a firm check. Earlier calculations of scattering at faces missed too. For adsorbates in eight small cells, a cutoff of 570 eV, a thicker slab and a denser self-consistent mesh each moved drift_lost by at most 1.5%, four times the summed k-points by at most 3% (but one bare face's by 7%), and a deeper and finer relaxation by at most 6%. Cells 1.5 times as wide moved it by at most 3% for four rough faces and by +13% for an oxidised one, and raised four lone adsorbates' cross-sections by 0 to 23%. A smearing of 0.2 eV can itself change a face's reflections. Quantum wave packets, in tight-binding models fitted to DFT, were run on wide unrelaxed films 4 to 10 nm thick, with a lifetime of 15 fs. Their rise over the bulk's resistivity was the following multiple of this model's for the same finite film: 1.07 to 1.4 for rough Cu(111) and Cu(100), 1.4 to 1.6 for rough Rh(111), 1.6 to 2.4 for rough Mo(100), 0.8 to 0.9 for flat Cu(111), 1.2 to 1.3 for flat Rh(111), and 1.6 to 1.9 for flat Mo(100). On flat Cu(100) they gave a rise of 2 to 4%, where this model gives under 0.5%."], "members": [{"member": "Ir(111)", "r²SCAN": 4.91, "PBEsol": 4.9, "LAK": 5.0, "PBEsol+SOC": 5.08}, {"member": "Ir(100)", "r²SCAN": 5.41, "PBEsol": 5.3, "LAK": 5.52, "PBEsol+SOC": 5.55}, {"member": "Ir(110)", "r²SCAN": 5.47, "PBEsol": 5.46, "LAK": 5.69, "PBEsol+SOC": 5.52}], "agreement": {"margin": 0.3, "all methods": {"on_each_member's_sign": {"agree": 3, "disagree": 0}, "on_each_pair's_order": {"agree": 2, "disagree": 0, "too_close_to_tell": 1}}, "PBEsol against r²SCAN": {"on_each_member's_sign": {"agree": 3, "disagree": 0}, "on_each_pair's_order": {"agree": 2, "disagree": 0, "too_close_to_tell": 1}, "mean_difference": -0.0433, "mean_absolute_difference_as_percent_of_the_mean_size": 0.8, "mean_absolute_difference_in_changes_between_members_as_percent_of_their_mean_size": 17.9}, "LAK against r²SCAN": {"on_each_member's_sign": {"agree": 3, "disagree": 0}, "on_each_pair's_order": {"agree": 2, "disagree": 0, "too_close_to_tell": 1}, "mean_difference": 0.14, "mean_absolute_difference_as_percent_of_the_mean_size": 2.7, "mean_absolute_difference_in_changes_between_members_as_percent_of_their_mean_size": 23.2}, "PBEsol+SOC against r²SCAN": {"on_each_member's_sign": {"agree": 3, "disagree": 0}, "on_each_pair's_order": {"agree": 2, "disagree": 0, "too_close_to_tell": 1}, "mean_difference": 0.12, "mean_absolute_difference_as_percent_of_the_mean_size": 2.3, "mean_absolute_difference_in_changes_between_members_as_percent_of_their_mean_size": 21.4}}}]}